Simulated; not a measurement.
{"formula": "V3Mn5", "space_group": "Cmmm", "property": "Bader charges", "method": {"name": "r²SCAN, with Bader's analysis of the density", "program": "our DFT code", "known_error": "In our tests on over 100 crystals, our DFT code's and VASP's mean charges of an element differed by 0.01 e in the median, and by about 0.3 e at most, in perchlorates, where our DFT code's match a calculation with all the electrons."}, "notes": ["Sites are numbered by element in the order of the structure's list, and are given only where an element's atoms differ by 0.05 e or more.", "A range is over the atoms of one site, which the magnetic order or its distortion makes unlike.", "A Bader charge is not an oxidation state: in a salt it's usually smaller, and in an alloy it also counts how the atoms share the space.", "Our own script averages the atoms' charges, and gives any maximum of the density on a bond between two like atoms of a non-metal or metalloid to those atoms.", "Electrons between the atoms, as in an electride, count as an atom's unless the density has a maximum there.", "The remaining notes are on the crystal's structure and ground state.", "r²SCAN can give a metal moments that are too large, or that the real one lacks, and can choose the wrong order.", "r²SCAN's large moments on V or Mn made several metals' volumes over 5% too large in our tests."], "caution": "The crystal's structure or ground state is in some doubt; see the notes after the results.", "values": {"mean_charges_e": {"V": 0.52, "Mn": -0.31}, "charges_of_unlike_sites_e": {"V1": {"from": 0.47, "to": 0.56}, "V2": 0.53, "Mn1": {"from": -0.12, "to": -0.05}, "Mn2": -0.37, "Mn3": -0.37}, "mean_basin_volumes_Å3": {"V": 12.3, "Mn": 14.8}}, "structure": {"cell": {"a": 6.096, "b": 8.533, "c": 4.259}, "sites": [["V", "2a", 0, 0, 0], ["V", "4j", 0, 0.2591, 0.5], ["Mn", "2b", 0.5, 0, 0], ["Mn", "4e", 0.25, 0.25, 0], ["Mn", "4h", 0.2398, 0, 0.5]], "relaxed_in": "r²SCAN", "starting_structure": "a calculated one from the Alexandria database"}, "ground_state": {"method": "r²SCAN", "program": "our DFT code", "energy_above_hull_meV_per_atom": 5, "magnetic_order": "ferrimagnetic", "kind_of_order_is_decided_in_this_method": false}, "notes_on_the_results": {"notes": ["The remaining notes are on the crystal's structure and ground state.", "The magnetic order is undecided, since the lowest states are too close to rank with confidence.", "In its magnetic order, a distortion shifts atoms by up to 0.04 Å, which is averaged out in the structure that is given."]}, "run_times": {"this_property": ["Our DFT code, r²SCAN single point with Bader charges (16 atoms, 384 k-points, spin-polarised): 69 s on 16 vCPUs (Intel Xeon)."]}}